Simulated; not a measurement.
{"formula": "V6NiAu", "space_group": "Pm-3", "property": "plasma frequency and Fermi velocity", "method": {"name": "r²SCAN", "program": "The DFT code and BoltzTraP2 26.3.1", "known_error": "In our tests on 28 metals, its plasma frequencies missed the measured ones by 13% in the median and were mostly too high, most of all in the magnets Fe and FeSn, at 1.7 and 2.6 times the measured."}, "notes": ["BoltzTraP2 interpolated the bands from 342 irreducible k-points. The sums over the Fermi surface are at 300 K, without spin–orbit coupling, averaged over magnetic domains. The plasma frequency is Drude's, unscreened. All electrons are taken to have one mean free path λ, which isn't calculated. Correlations that make electrons heavier are left out.", "These are the figures of the magnetic order that is given, and can change much with that order.", "The remaining notes are on the crystal's structure and ground state.", "r²SCAN can give a metal moments that are too large, or that the real one lacks, and can choose the wrong order."], "structure": {"cell": {"a": 4.769}, "sites": [["V", "6f", 0.242, 0, 0.5], ["Ni", "1a", 0, 0, 0], ["Au", "1b", 0.5, 0.5, 0.5]], "relaxed_in": "r²SCAN", "starting_structure": "a calculated one from the Open Quantum Materials Database"}, "values": {"plasma_frequency_eV": 2.46, "rms_fermi_velocity_1e5_m_per_s": 1.77, "resistivity_times_mean_free_path_1e-16_ohm_m2": 16.2}, "ground_state": {"method": "r²SCAN", "program": "dft", "energy_above_hull_meV_per_atom": 32, "magnetic_order": "antiferromagnetic"}, "notes_on_the_results": {"notes": ["On their own k-mesh, these sums have 1.00 states per eV and atom at the Fermi level."]}, "run_times": {"this_property": ["r²SCAN single point with band energies, 3 runs (8 atoms, 864 k-points, spin-polarised): from 26 s (bands at 120 k-points) to 41 s (bands at 320 k-points) on 16 vCPUs (AMD EPYC), summing to 1.8 min.", "BoltzTraP2, band interpolation and Boltzmann transport, 2 runs (8 atoms, 14 bands): 6 s (120 irreducible k-points) and 6 s (342 irreducible k-points) on 4 vCPUs (AMD EPYC).", "Together these used 29 vCPU-minutes."]}}